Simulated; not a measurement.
{"material": "amorphous SiO₂/largely crystalline HfO₂ with an oxide layer of 50% Mg and 50% Nb", "family": "dipole layers between amorphous silica and largely crystalline hafnia", "design": {"dopant": "Nb", "codopant": "Mg", "share": 50}, "added_cations_1e14_per_cm2": {"Mg": 3.63, "Nb": 3.63}, "method": "Learned potentials made this structure. NEP89 quenched the two films, and PET-MAD relaxed them, and then, with every mass set to 25 u, melted the middle of the stack at 5000 K, held it at 3200 K for 4.5 ps, cooled it to 1400 K in 9 ps and then to 100 K, and relaxed it. r²SCAN at 500 eV (PAW, Γ point, dipole correction) then relaxed it for up to 12 steps, towards 0.12 eV/Å. Atoms tagged 0 stayed where the potentials put them, and those tagged 2 moved as one body. The undoped stacks' and crystalline oxides' values were calculated beforehand in the DFT code, with the same PAW files. A threshold shift is the vacuum step of a blank, which is the same stack with a layer of HfO₂, less this stack's.", "check_against_measurements": "This method missed its check: for six elements, differences between mean shifts were 0.32 V off, where 0.25 was allowed and predicting no change gives 0.44. That supports a large change's direction, and not its size. The other quantities are unchecked. No measured shift was compared for Nb.", "limits": "There is no silicon channel, gate metal or fixed charge, and the layer was put at the interface by hand. The potentials have no explicit long-range electrostatics. PET-MAD's energies favour large dipoles more than r²SCAN's do, so it probably exaggerates differences between layers. The slab's free faces can set its gap. The melt's height is fixed by an assumed volume for each oxide, which the added thickness mostly repeats.", "note": "This is one small glass. Its step scatters from glass to glass by 0.6 to 1.2 V, depending on the layer, so only the mean of many is a prediction. A state's shares are as the DFT code divides it among the atoms, and another division would give other shares.", "zero_of_the_shifts": "The blank only adds HfO₂ to HfO₂, which should shift nothing, yet its vacuum step lies 0.26 ± 0.05 V from that of the stack with no layer, for an unknown cause. So the zero of these shifts is unsure by about that much, and those from the blank were mostly more negative than the measured ones. This layer's mean shift is negative from the blank and positive from the stack with no layer, so the calculation doesn't show which way it moves a threshold.", "threshold_shift_of_all_cells_V": {"mean": -0.062, "standard_error": 0.082, "cells": 128, "mean_from_the_stack_with_no_layer": 0.203}, "r2SCAN": {"vacuum_step_hafnia_less_silica_eV": 0.34, "slab_gap_eV": 3.024, "highest_filled_state_shares": {"Si": 0.0, "O": 0.95, "Hf": 0.04, "Mg": 0.0, "Nb": 0.0}, "lowest_empty_state_shares": {"Si": 0.02, "O": 0.36, "Hf": 0.04, "Mg": 0.0, "Nb": 0.58}, "threshold_shift_V": -2.361, "largest_force_left_eV_per_angstrom": 0.079, "dopants": {"Mg": {"effective_coordination_number": 4.26, "oxygen_bond_angstrom": 1.989, "share_of_its_oxygens_on_Si": 0.27, "share_of_its_oxygens_on_Hf": 0.53}, "Nb": {"effective_coordination_number": 4.42, "oxygen_bond_angstrom": 1.909, "share_of_its_oxygens_on_Si": 0.2, "share_of_its_oxygens_on_Hf": 0.6}}, "Si_O_Si_bridges": 43, "oxygens_on_one_Si": 9, "O_O_bonds": 0}, "structure_from_the_learned_potentials": {"cell_angstrom": [10.5, 10.5, 29.0], "elements": "Si O O Si O O Si O O O O O O O O O O O Si Si O Si O O O O Si Si O O Si O O Si Si O Si O Si Si O O O O Si Si O O O O O O O Si Si O O O Si Si Si O O Si O O O Si O O O Si O Hf Hf O Hf O O O Hf O O Hf O O O O O O Hf Hf Hf O O O O Hf O Hf Hf O O Hf Hf O O Hf O Hf Hf O Hf O Hf O Hf O O O O O Hf O O Hf O O O Hf O O O O O O O O O O O Hf O Hf O O O O Mg O Mg O Nb O O Nb Nb O O Mg O O Mg O O Nb", "tags": "1101100101110010011011110110010001000101000001111001001000110110100010101112221221122122211212112222111212211222211211112211221211212112212211121111111111111111111111", "positions_angstrom": [[4.173, 0.708, 12.772], [3.486, 6.78, 9.895], [6.627, 9.704, 5.456], [9.442, 0.21, 13.34], [6.198, 8.306, 14.346], [6.718, 4.893, 7.65], [4.509, 2.993, 8.363], [5.877, 2.925, 9.203], [7.6, 8.615, 7.748], [0.301, 0.442, 12.46], [4.978, 7.583, 11.966], [7.092, 10.36, 9.988], [5.556, 5.339, 5.313], [1.045, 4.351, 5.974], [4.154, 9.413, 9.808], [8.348, 3.036, 8.313], [1.243, 9.675, 5.587], [7.546, 4.602, 10.282], [1.804, 6.406, 10.81], [0.204, 8.68, 6.364], [4.037, 7.109, 14.384], [7.122, 0.694, 11.425], [3.845, 1.957, 13.752], [0.823, 7.399, 10.031], [4.457, 6.346, 7.433], [7.764, 2.191, 11.303], [4.784, 8.008, 10.421], [7.862, 9.688, 6.533], [9.864, 2.401, 6.276], [1.577, 4.874, 10.331], [4.021, 10.445, 8.473], [7.293, 3.114, 5.865], [2.915, 6.08, 5.34], [0.861, 3.435, 9.931], [3.371, 5.82, 8.495], [4.822, 3.277, 6.784], [7.117, 3.914, 8.894], [0.899, 10.047, 10.181], [1.555, 5.878, 6.229], [5.416, 7.15, 13.55], [3.652, 4.265, 8.913], [3.831, 10.454, 5.352], [1.917, 5.953, 7.811], [3.85, 1.557, 8.562], [6.113, 4.17, 6.311], [1.386, 0.638, 11.296], [6.278, 7.86, 9.798], [9.637, 9.524, 14.425], [5.582, 0.838, 11.929], [1.891, 1.73, 6.205], [5.171, 9.845, 7.491], [1.471, 2.141, 10.666], [8.015, 0.734, 7.022], [0.844, 2.901, 6.71], [8.465, 3.65, 11.259], [9.223, 9.119, 5.855], [2.683, 10.059, 7.637], [0.941, 3.118, 8.324], [0.112, 8.776, 9.559], [7.502, 8.888, 9.37], [2.395, 0.167, 6.151], [2.013, 6.704, 12.302], [8.629, 4.396, 12.688], [8.362, 2.306, 6.843], [2.912, 0.411, 11.771], [4.749, 7.971, 5.434], [0.517, 7.113, 5.972], [4.431, 6.442, 5.818], [9.022, 8.627, 9.926], [0.293, 8.938, 7.971], [9.888, 3.584, 10.533], [5.069, 9.499, 5.892], [7.957, 5.675, 17.905], [6.509, 2.102, 19.516], [10.186, 2.198, 15.6], [3.713, 9.121, 21.868], [4.83, 7.372, 22.156], [6.195, 0.369, 23.629], [5.09, 5.543, 18.149], [3.711, 5.626, 21.868], [4.828, 0.371, 22.154], [10.242, 3.842, 19.951], [4.924, 8.24, 16.952], [7.494, 9.115, 23.257], [3.713, 2.123, 21.866], [10.31, 7.302, 20.014], [8.963, 5.618, 21.868], [6.239, 2.115, 21.67], [8.638, 0.365, 23.679], [7.992, 2.217, 17.916], [1.267, 9.164, 19.547], [2.245, 9.119, 23.261], [1.214, 5.64, 19.619], [3.389, 3.873, 23.68], [6.272, 5.736, 13.736], [5.086, 3.803, 20.065], [8.638, 3.864, 23.678], [4.828, 3.874, 22.154], [8.643, 7.367, 23.685], [7.49, 2.114, 23.255], [2.933, 2.007, 15.518], [2.985, 9.152, 18.323], [0.014, 5.627, 17.89], [2.242, 2.121, 23.256], [9.187, 7.36, 18.263], [0.946, 3.872, 23.63], [8.964, 9.115, 21.867], [3.802, 0.505, 18.433], [5.123, 2.21, 18.062], [10.082, 7.367, 22.16], [10.078, 3.866, 22.155], [0.993, 9.11, 21.677], [7.493, 5.616, 23.257], [10.381, 0.422, 19.948], [3.857, 7.272, 18.403], [3.394, 7.374, 23.687], [1.068, 2.079, 19.486], [9.159, 1.647, 14.023], [2.331, 0.493, 19.837], [7.275, 0.12, 19.062], [6.241, 9.113, 21.673], [6.201, 7.367, 23.63], [8.97, 3.969, 18.234], [0.3, 8.694, 17.847], [6.196, 3.87, 23.628], [2.242, 5.622, 23.26], [9.82, 0.603, 16.803], [0.989, 2.115, 21.672], [7.567, 3.917, 19.74], [6.563, 5.726, 19.528], [6.24, 5.617, 21.672], [3.94, 0.324, 16.27], [0.991, 5.615, 21.674], [0.245, 3.113, 17.486], [3.253, 3.917, 16.338], [3.388, 0.373, 23.679], [8.962, 2.114, 21.864], [2.339, 7.305, 19.846], [0.951, 7.366, 23.635], [0.947, 0.371, 23.63], [6.996, 0.204, 15.889], [3.886, 3.852, 18.394], [7.661, 7.481, 19.577], [10.078, 0.366, 22.155], [5.11, 7.425, 19.956], [2.328, 8.7, 15.403], [1.219, 3.431, 15.064], [8.758, 3.99, 15.68], [0.58, 9.636, 15.997], [8.123, 10.362, 12.403], [2.14, 7.147, 14.118], [8.716, 6.72, 14.695], [8.046, 0.183, 17.303], [2.556, 2.017, 17.887], [2.312, 3.85, 19.703], [4.162, 9.031, 15.4], [1.402, 4.76, 16.48], [1.135, 6.098, 15.373], [1.302, 0.935, 15.332], [7.949, 8.654, 15.055], [8.271, 8.716, 17.063], [4.265, 9.906, 13.702], [6.467, 9.017, 19.802], [2.554, 5.666, 17.923], [5.054, 0.418, 20.014], [8.041, 5.143, 14.336]]}, "structure_after_r2SCAN": {"cell_angstrom": [10.5, 10.5, 29.0], "elements": "Si O O Si O O Si O O O O O O O O O O O Si Si O Si O O O O Si Si O O Si O O Si Si O Si O Si Si O O O O Si Si O O O O O O O Si Si O O O Si Si Si O O Si O O O Si O O O Si O Hf Hf O Hf O O O Hf O O Hf O O O O O O Hf Hf Hf O O O O Hf O Hf Hf O O Hf Hf O O Hf O Hf Hf O Hf O Hf O Hf O O O O O Hf O O Hf O O O Hf O O O O O O O O O O O Hf O Hf O O O O Mg O Mg O Nb O O Nb Nb O O Mg O O Mg O O Nb", "tags": "1101100101110010011011110110010001000101000001111001001000110110100010101112221221122122211212112222111212211222211211112211221211212112212211121111111111111111111111", "positions_angstrom": [[4.09, 0.9, 12.638], [3.459, 6.809, 9.864], [6.627, 9.704, 5.456], [9.278, 0.37, 13.202], [6.041, 8.42, 14.299], [6.718, 4.893, 7.65], [4.509, 2.993, 8.363], [5.877, 2.929, 9.196], [7.6, 8.615, 7.748], [0.121, 0.576, 12.301], [4.867, 7.653, 11.944], [7.014, 10.429, 9.892], [5.556, 5.339, 5.313], [1.045, 4.351, 5.974], [4.118, 9.442, 9.8], [8.348, 3.036, 8.313], [1.243, 9.675, 5.587], [7.546, 4.677, 10.229], [1.769, 6.443, 10.777], [0.204, 8.68, 6.364], [3.875, 7.291, 14.369], [7.005, 0.821, 11.302], [3.67, 2.175, 13.533], [0.75, 7.402, 10.004], [4.457, 6.346, 7.433], [7.748, 2.27, 11.176], [4.738, 8.045, 10.406], [7.862, 9.688, 6.533], [9.864, 2.401, 6.276], [1.592, 4.91, 10.292], [4.021, 10.445, 8.473], [7.293, 3.114, 5.865], [2.915, 6.08, 5.34], [0.844, 3.484, 9.92], [3.371, 5.82, 8.495], [4.822, 3.277, 6.784], [7.117, 3.914, 8.894], [0.868, 10.067, 10.136], [1.555, 5.878, 6.229], [5.25, 7.258, 13.542], [3.652, 4.265, 8.913], [3.831, 10.454, 5.352], [1.917, 5.953, 7.811], [3.85, 1.557, 8.562], [6.113, 4.17, 6.311], [1.306, 0.69, 11.235], [6.242, 7.904, 9.799], [9.503, 9.694, 14.279], [5.452, 1.073, 11.714], [1.891, 1.73, 6.205], [5.171, 9.845, 7.491], [1.464, 2.187, 10.623], [8.015, 0.734, 7.022], [0.844, 2.901, 6.71], [8.443, 3.733, 11.235], [9.223, 9.119, 5.855], [2.683, 10.059, 7.637], [0.941, 3.118, 8.324], [0.068, 8.797, 9.552], [7.459, 8.934, 9.362], [2.395, 0.167, 6.151], [1.989, 6.777, 12.253], [8.517, 4.509, 12.641], [8.362, 2.306, 6.843], [2.808, 0.408, 11.735], [4.749, 7.971, 5.434], [0.517, 7.113, 5.972], [4.431, 6.442, 5.818], [8.978, 8.694, 9.927], [0.293, 8.938, 7.971], [9.886, 3.671, 10.542], [5.069, 9.499, 5.892], [7.664, 5.942, 17.634], [6.23, 2.371, 19.25], [9.986, 2.408, 15.413], [3.422, 9.412, 21.592], [4.54, 7.664, 21.881], [5.904, 0.661, 23.353], [4.804, 5.844, 17.866], [3.421, 5.917, 21.593], [4.537, 0.663, 21.878], [9.97, 4.134, 19.686], [4.779, 8.646, 16.875], [7.203, 9.406, 22.982], [3.422, 2.415, 21.591], [10.04, 7.587, 19.748], [8.672, 5.91, 21.593], [5.949, 2.407, 21.395], [8.347, 0.657, 23.404], [7.737, 2.464, 17.674], [0.981, 9.448, 19.285], [1.954, 9.411, 22.986], [0.934, 5.92, 19.362], [3.098, 4.164, 23.405], [6.066, 5.827, 13.668], [4.817, 4.11, 19.779], [8.347, 4.155, 23.403], [4.537, 4.165, 21.879], [8.352, 7.658, 23.41], [7.2, 2.406, 22.979], [2.712, 2.292, 15.301], [2.669, 9.438, 18.039], [-0.277, 5.884, 17.633], [1.952, 2.413, 22.981], [8.903, 7.612, 18.029], [0.656, 4.163, 23.355], [8.674, 9.406, 21.592], [3.528, 0.774, 18.178], [4.862, 2.498, 17.785], [9.791, 7.658, 21.884], [9.787, 4.158, 21.88], [0.703, 9.402, 21.402], [7.202, 5.907, 22.982], [10.096, 0.714, 19.646], [3.571, 7.563, 18.171], [3.104, 7.665, 23.412], [0.791, 2.361, 19.217], [8.98, 1.825, 13.824], [2.058, 0.782, 19.566], [6.995, 0.384, 18.811], [5.95, 9.404, 21.398], [5.91, 7.658, 23.355], [8.691, 4.242, 17.978], [0.047, 8.917, 17.589], [5.906, 4.161, 23.353], [1.952, 5.913, 22.985], [9.62, 0.834, 16.604], [0.699, 2.407, 21.397], [7.287, 4.188, 19.466], [6.27, 5.988, 19.262], [5.95, 5.908, 21.397], [3.733, 0.611, 16.028], [0.7, 5.907, 21.399], [0.002, 3.384, 17.25], [3.013, 4.215, 16.063], [3.098, 0.664, 23.403], [8.671, 2.406, 21.589], [2.073, 7.587, 19.589], [0.66, 7.658, 23.36], [0.656, 0.663, 23.354], [6.82, 0.453, 15.624], [3.626, 4.14, 18.122], [7.383, 7.732, 19.34], [9.788, 0.657, 21.88], [4.823, 7.695, 19.699], [2.198, 8.988, 15.181], [0.979, 3.671, 14.835], [8.539, 4.192, 15.575], [0.425, 9.871, 15.81], [7.936, 10.459, 12.318], [1.997, 7.386, 14.025], [8.514, 6.916, 14.525], [7.815, 0.458, 17.081], [2.305, 2.291, 17.592], [2.041, 4.137, 19.411], [4.05, 9.303, 15.264], [1.134, 5.021, 16.246], [0.833, 6.357, 15.143], [1.106, 1.177, 15.109], [7.792, 8.876, 14.89], [8.016, 8.987, 16.866], [4.364, 10.142, 13.582], [6.182, 9.271, 19.521], [2.272, 5.956, 17.649], [4.774, 0.721, 19.743], [7.854, 5.328, 14.228]]}, "run_times": ["melt and quench of 2 cells with the learned potential PET-MAD, 64 runs (166 atoms): 3,460 to 5,289 s each on 4 vCPUs (AMD EPYC).", "r²SCAN relaxation, 128 runs (166 atoms): 103 to 1,461 s each on 16 vCPUs (AMD EPYC, Intel Xeon).", "HSE06 single point, 4 runs (166 atoms): 423 to 511 s each on 16 vCPUs (AMD EPYC)."]}